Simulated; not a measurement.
{"formula": "Nb4Cr2Si5", "space_group": "Ibam", "property": "magnetic ground state among collinear orders", "method": {"name": "r²SCAN", "program": "dft", "known_error": "On metals of V to Ni other than oxides and halides in our tests, it told rightly whether a magnet has a net moment or is an antiferromagnet in 82 of 96, made strong magnets' net moments 14% too large on average, and gave moments to 13 of 22 that have no magnetic order. Its competing phases and elements may have used one too. Put on one zero, their energies agreed within 0.13 meV per atom in nine of ten, but about one magnetic run in fifty ended in another state."}, "notes": ["The moments are spins alone, and a site's is that within a sphere whose radius is about 0.4 of its atom's shortest bond.", "r²SCAN puts the magnetic metals Cr, Fe and Co too low in energy beside many of their compounds, so one that has been made can seem unstable, most of all where that element is among its competing phases.", "r²SCAN can give a metal moments that are too large, or that the real one lacks, and can choose the wrong order."], "caution": "Some of these results are doubtful; see the notes after them.", "structure": {"cell": {"a": 7.912, "b": 16.273, "c": 4.953}, "sites": [["Nb", "8j", 0.1152, 0.1423, 0], ["Nb", "8j", 0.2446, 0.4357, 0], ["Cr", "8g", 0, 0.3065, 0.25], ["Si", "4a", 0, 0, 0.25], ["Si", "8j", 0.0808, 0.5678, 0], ["Si", "8j", 0.2075, 0.7817, 0]], "relaxed_in": "r²SCAN", "starting_structure": "a calculated one from the Materials Project"}, "values": {"magnetic_order": "antiferromagnetic", "kind_of_order_is_decided_in_this_method": true, "net_moment_μB_per_formula_unit": 0.0, "site_moments_μB": {"Cr": [2.05, -2.05]}, "list_of_orders": [{"order": "the ground state's order (spins opposed in all of the Cr–Cr pairs at 2.48 Å, all at 4.34 Å and all at 6.27 Å)", "energy_meV_per_magnetic_atom": -90}, {"order": "spins opposed in all of the Cr–Cr pairs at 2.48 Å, all at 4.34 Å and none at 6.27 Å", "energy_meV_per_magnetic_atom": -83}, {"order": "spins opposed in all of the Cr–Cr pairs at 2.48 Å, half at 4.34 Å and all at 6.27 Å", "energy_meV_per_magnetic_atom": -68}, {"order": "spins opposed in all of the Cr–Cr pairs at 2.48 Å, half at 4.34 Å and none at 6.27 Å", "energy_meV_per_magnetic_atom": -56}, {"order": "parallel spins (1.3 μB on Cr)", "energy_meV_per_magnetic_atom": 0}]}, "ground_state": {"method": "r²SCAN", "program": "dft", "energy_above_hull_meV_per_atom": 21}, "notes_on_the_results": {"notes": ["By their coarse meshes of k-points, the list's energies can be several meV off.", "Spins are opposed in all of the Cr–Cr pairs at 2.48 Å. The spins form alternating (111) layers, 2.0 Å apart.", "This is the lowest state found from 23 collinear starts. The list's distances and energies, per Cr, are from rougher runs with fewer k-points, on the structure relaxed from parallel spins. With the two compared states relaxed and with the full k-points, this state lies 98 meV per Cr below parallel spins. The list leaves out further states, from −37 up."]}}